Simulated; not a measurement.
{"formula": "Ni5IrZn4", "space_group": "P4/mmm", "property": "Mössbauer parameters", "of": {"nucleus": "193Ir"}, "method": {"name": "r²SCAN", "program": "dft", "known_error": "These runs use the DFT code's usual PAW data, as the ground state did."}, "notes": ["The hyperfine field rests on the calculated magnetic order, leaves out its orbital and dipolar parts, which can be as large, and isn't given as a value. It has hardly been tested at this nucleus, and may be several times off.", "Spin–orbit coupling is left out, which can move the gradients at and beside Ir. In our tests it moved some heavy elements' by next to nothing, and Bi's in Bi₂Se₃ by over half.", "The gradients are those of the magnetic state, whose order, uneven filling of the orbitals or slight distortion can give a site a gradient or an asymmetry that the structure's symmetry forbids.", "The remaining notes are on the crystal's structure and ground state.", "The magnetic orders were compared without spin–orbit coupling, which is strong on Ir, and can change which is lowest."], "caution": "The crystal's structure or ground state is in some doubt; see the notes after the results.", "values": {"sites": {"Ir": {"isomer_shift_mm_per_s": 0.49, "quadrupole_splitting_mm_per_s": 0.24, "Vzz_1e21_V_per_m2": 1.54, "asymmetry": 0, "Vzz_axis": "along c", "contact_hyperfine_field_T": null}}}, "structure": {"cell": {"a": 2.664, "c": 16.615}, "sites": [["Ni", "1a", 0, 0, 0], ["Ni", "2g", 0, 0, 0.1953], ["Ni", "2g", 0, 0, 0.3943], ["Ir", "1d", 0.5, 0.5, 0.5], ["Zn", "2h", 0.5, 0.5, 0.0976], ["Zn", "2h", 0.5, 0.5, 0.293]], "relaxed_in": "r²SCAN", "starting_structure": "a calculated one from the Alexandria database"}, "ground_state": {"method": "r²SCAN", "program": "dft", "energy_above_hull_meV_per_atom": 24, "magnetic_order": "ferromagnetic", "kind_of_order_is_decided_in_this_method": false}, "notes_on_the_results": {"notes": ["The parameters are for atoms at rest. Velocities are for the γ ray of 73 keV. The splitting has the sign of eQVzz, for the ground level's tabulated quadrupole moment Q of +751 mb (Stone, IAEA, INDC(NDS)-0833, 2021).", "At Ir the calculation gives a contact hyperfine field of −34.7 T, counted as positive along the crystal's net spin moment.", "By Löwdin's projections in the DFT code, Ir's d orbitals hold 8.01 electrons, and dxy + dx²−y² − (dxz + dyz)/2 − dz² is −0.14, with z along the axis of Vzz. These counts move charge from anions to cations, so they compare only between sites with like neighbours, and to about 0.03 electron. A positive imbalance makes Vzz more positive, but uneven p orbitals, which aren't counted, often outweigh it.", "The isomer shift is against Ir metal, from the density at the nucleus by a straight line that is fitted to the measured shifts of 7 sites. So few sites make the known error itself unsure, and five of them are complex ions, which we calculated in salts of our own choice.", "The remaining notes are on the crystal's structure and ground state.", "The magnetic order is undecided, since the lowest states are too close to rank with confidence. DFT often gives a metal weak moments that the real one lacks, so this one's may not be real."]}, "run_times": {"this_property": ["r²SCAN single point with electric field gradients (10 atoms, 3,456 k-points, spin-polarised): 80 s on 16 vCPUs (Intel Xeon).", "r²SCAN single point with electric field gradients on a coarser k-mesh as a check (10 atoms, 1,734 k-points, spin-polarised): 2.7 min on 4 vCPUs (Intel Xeon).", "r²SCAN single point (10 atoms, 784 k-points, spin-polarised): 4.0 min on 4 vCPUs (AMD EPYC).", "Together these used 48 vCPU-minutes."]}}